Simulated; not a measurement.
{"formula": "CaTa4O11", "space_group": "P6_322", "property": "orbital make-up of the electronic states", "method": {"name": "r²SCAN, with Löwdin's projections of the states", "program": "our DFT code", "known_error": "In our tests on 61 crystals, our DFT code and VASP agreed within 0.05 eV on a centre and 1 point on a share nine times in ten, but another choice of orbitals often changes a share by 10 to 60% of itself, and typically moves a centre by 0.1 eV, or by 0.3 for an early metal's d and 0.7 for a metal's p."}, "notes": ["Our DFT code projects the states on free atoms' orbitals, made orthogonal by Löwdin's method, and our own script averages over energy, so counts and shares are approximate.", "A shell's centre is the mean energy of the middle 80% of its filled states, over all its element's atoms, and its marks are the means around their 10% and 90% points. Its count includes its share of the bonds, so a formally empty shell has one too.", "What a shell has below the lowest energy that is counted, as in the 2s bands of N, O and F, is left out, so its count can be short.", "Energies are from the valence-band top, and states are counted down to −12 eV. A shell may have gaps between its marks, so its centre is a mean and needn't be a level. Weight in a distant band can pull a mark far out, and the centre too.", "The shares of the highest filled and the lowest empty state are means over any states that are degenerate with them. Those within 0.3 eV can differ, since a flatter band nearby can outweigh that state.", "The rest of the states lies in shells that aren't named, such as most elements' outer s, or in no orbital, as between the atoms. Most metals' empty p shells aren't projected on, so their neighbours' counts and shares take in part of that weight.", "The empty d shell of Ca is projected on for the shares, and not for the counts.", "The d shell of Ca is wide enough to take in part of the neighbours' states, so its weight in the filled states can be too high.", "These states are calculated without spin–orbit coupling, which would split Ta 5d.", "The remaining notes are on the crystal's structure and ground state.", "In a wide-gap oxide of Ti, V, Nb, Ta, Mo or W, the gap in r²SCAN is typically 0 to 15% below the measured edge of absorption, by our tests.", "With spin–orbit coupling a gap in r²SCAN is usually too narrow, so it needn't be nearer the real one than the gap without."], "structure": {"cell": {"a": 6.221, "c": 12.287}, "sites": [["Ca", "2c", "1/3", "2/3", 0.25], ["Ta", "2d", "1/3", "2/3", 0.75], ["Ta", "6g", 0.6415, 0, 0], ["O", "4f", "1/3", "2/3", 0.034], ["O", "6g", 0.2457, 0, 0], ["O", "12i", 0.0545, 0.4343, 0.6557]], "relaxed_in": "r²SCAN", "starting_structure": "a measured one from the Crystallography Open Database"}, "values": {"filled_shells": {"Ta 5d": {"electrons_per_atom": 2.3, "centre_eV": -3.68, "lower_mark_eV": -5.3, "upper_mark_eV": -1.5}, "O 2p": {"electrons_per_atom": 4.9, "centre_eV": -2.27, "lower_mark_eV": -4.9, "upper_mark_eV": -0.4}}, "shares_within_0.3_eV_of_the_valence_band_top_percent": {"O 2p": 96, "Ta 5d": 2, "the rest": 2}, "shares_within_0.3_eV_of_the_conduction_band_bottom_percent": {"Ta 5d": 85, "O 2p": 11, "Ca 3d": 1, "the rest": 3}, "shares_of_the_highest_filled_state_percent": {"O 2p": 97, "Ta 5d": 1, "the rest": 2}, "shares_of_the_lowest_empty_state_percent": {"Ta 5d": 88, "O 2p": 9, "the rest": 2}}, "ground_state": {"method": "r²SCAN", "program": "our DFT code", "energy_above_hull_meV_per_atom": 0, "magnetic_order": "none"}, "run_times": {"this_property": ["Our DFT code, r²SCAN single point with density of states, 2 runs (32 atoms, 75 k-points, 605-point k-mesh for the density of states): 59 to 68 s each on 16 vCPUs (AMD EPYC).", "Of these, the runs added for the analysis of the shells used 18 vCPU-minutes.", "Of these, the runs added for the analysis of the band edges used 16 vCPU-minutes."]}}